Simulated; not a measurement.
{"formula": "Li2CdSiS4", "space_group": "Pmn2_1", "property": "second-order optical susceptibility", "method": {"name": "r²SCAN perturbation theory to third order, for the electrons at low frequency with the ions held", "program": "The DFT code, with our own scripts for the figures over directions", "known_error": "In our tests on 17 crystals with gaps over 1.5 eV in r²SCAN, a main entry was typically 15% from the one measured with infrared light and at worst 3 times it, in NaNO₂, and small entries were far rougher."}, "notes": ["The response has local fields but no excitons, and keeps r²SCAN's own gap, which is about 3.2 eV on its k-mesh, though a mesh can miss the band edges.", "d is half of χ⁽²⁾, in Voigt's notation with x, y and z along a, b and c. Symmetry, and Kleinman's at low frequency, gives the entries that aren't listed, and all change sign in the inverted crystal.", "A powder's d is Kurtz and Perry's root mean square over orientations, which ignores phase matching. The largest d is a size, without its sign.", "Miller's ratio is the powder's d over the cube of the mean linear susceptibility.", "The remaining notes are on the crystal's structure and ground state.", "The gap in r²SCAN is typically 20 to 30% too narrow, by our tests."], "structure": {"cell": {"a": 7.662, "b": 6.801, "c": 6.342}, "sites": [["Li", "4b", 0.2457, 0.1702, 0], ["Cd", "2a", 0, 0.3554, 0.4998], ["Si", "2a", 0, 0.6756, 1.0006], ["S", "2a", 0, 0.3761, 0.903], ["S", "2a", 0, 0.6947, 0.3361], ["S", "4b", 0.223, 0.8282, 0.8825]], "relaxed_in": "r²SCAN", "starting_structure": "a calculated one from the Open Quantum Materials Database"}, "values": {"powder_d_pm_per_V": 3.76, "largest_d_with_pump_and_harmonic_polarised_alike_pm_per_V": 7.11, "light_polarised_for_that_d": "along c", "d_pm_per_V": {"d33": 7.11, "d31": -3.82, "d32": -2.83}, "refractive_indices_for_light_polarised": {"along a": 2.142, "along b": 2.008, "along c": 2.101}, "miller_ratio_pm_per_V": 0.1}, "ground_state": {"method": "r²SCAN", "program": "dft", "energy_above_hull_meV_per_atom": 0, "magnetic_order": "none"}, "run_times": {"this_property": ["r²SCAN DFPT Raman tensors and χ⁽²⁾ with their ground state (16 atoms, 18 k-points, 4×4×4 k-mesh for the density and further k-points of its own for the field's response): 3.7 min on 16 vCPUs (AMD EPYC)."]}}